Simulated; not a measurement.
{"formula": "K2S3", "space_group": "Cmc2_1", "property": "barrier to an ion's migration", "of": {"ion": "K", "charge": 1, "mechanism": "vacancy", "path": "the easiest that leads in all three directions"}, "method": {"name": "r²SCAN+rVV10 in a supercell, on paths from nudged elastic bands in the learned potential PET-MAD", "program": "The DFT code, with UPET 0.3.1 and ASE 3.30 for the paths", "known_error": "For vacancies of singly charged cations in eleven crystals in our tests, plain r²SCAN missed measured barriers by 0.1 eV on average, and at worst by 0.3 eV."}, "notes": ["The barrier is the least energy, above the lowest form of one isolated vacancy, at which the hops that were found join into one network in three directions. The energy to make the vacancy, its binding to other defects, and zero-point motion are left out.", "The supercell has 80 atoms and repeats every 14.3 Å, with the crystal's lattice held. The vacancy is made by removing K⁺, against a uniform background charge, so no polaron goes with it.", "The potential's own figures and the size corrections come from structures that the learned potential PET-MAD relaxed and DFT didn't. The potential was trained on r²SCAN, and has no notion of charge.", "Each energy has its own size correction, for the strain between the defect and its periodic copies, which the potential finds in a cell of 320 atoms.", "An element's sites are numbered in the order in which the structure lists them.", "The search follows a limited number of forms and hops, and can miss a lower path.", "Fixed settings of the search for hops, unless a run says otherwise: BFGS relaxes the defect's forms to 0.015 eV/Å or for 150 steps, whichever comes first. Each hop is first relaxed halfway along, in up to 5 of the roomiest ways past the atoms in between. Only hops that may bear on a barrier, and a few more, get a band, by one of those ways. Another way gets one only if its middle lies below that band's top, so a lower way can be missed. A band starts with 5 to 9 images between its ends, and has springs of 1 eV/Å² and the improved tangent. FIRE moves it to 0.3 eV/Å or for 25 steps, and then, with its top image climbing and looser limits for the others, to 0.04 eV/Å or for 80 steps. A band that passes a resting place is split there. A top image that hasn't settled is then moved on its own, by BFGS. A hop is given up if its ends relax to other places, if over 0.12 eV/Å is left on its top image, or if an atom jumps over 2.2 Å between images. In a larger cell BFGS relaxes each form and saddle to 0.01 eV/Å or for 110 steps, with a saddle kept from moving along its unstable mode, or along its band if none is found. It counts as lost there if its fastest atom's distance to one of its 4 nearest neighbours changes by over 0.3 Å. Any band still running 120 minutes into the search is stopped, and so is any relaxation at 180 minutes.", "Fixed settings of the denser bands in PET-MAD: up to 12 hops that still have no saddle, and may decide the easiest path or the barrier that was asked for, get such bands from two starts, and keep the lower. Those have 7 to 35 images between their ends, whatever number the run has set, and springs of 5 eV/Å². FIRE moves them whole for up to 250 steps, and only then do their top images climb, by BFGS. They are given up 220 minutes into the search, and in this potential the search's other two limits on time are 180 minutes longer than usual.", "Fixed settings of DFT's correction of a hop: it takes up to 10 quasi-Newton steps, which start from the potential's force constants and move no atom over 0.2 Å. They end once the next is predicted to change the energy by under 0.02 eV, or 0.06 after the last that is allowed, and that change is added. A saddle whose first forces reach 0.15 eV/Å (rms) is also tested by a step off it, if any step is left.", "The remaining notes are on the crystal's structure and ground state.", "The gap in r²SCAN+rVV10 is typically 20 to 30% too narrow, by our tests."], "caution": "Some of these results are doubtful; see the notes after them.", "values": {"barrier_in_all_three_directions_eV": 0.61, "hops_calculated_in_DFT": [{"between": "K1 and K2", "length_Å": 3.56, "direction": "in the bc plane", "saddle_above_the_lowest_form_eV": 0.44}, {"between": "K1 and K2", "length_Å": 4.16, "saddle_above_the_lowest_form_eV": 0.61}, {"between": "K1 and K2", "length_Å": 4.38, "saddle_above_the_lowest_form_eV": 0.74}], "neighbours_of_the_moving_ion": {"at_the_limiting_saddle": "5 S at 2.93 to 3.28 Å and 3 K at 3.71 to 4.07 Å", "nearest_other_atom_there": "S at 4.03 Å", "nearest_S_there_had_they_not_moved": "2.44 to 3.30 Å", "nearest_S_when_it_is_on_its_lattice_site": "8 at 3.08 to 3.47 Å"}, "size_correction_in_the_barrier_eV": -0.03, "by_the_learned_potential_alone": {"barrier_in_all_three_directions_eV": 0.66, "energies_along_the_limiting_hop_without_size_correction_eV": [0.0, 0.11, 0.32, 0.55, 0.69, 0.66, 0.55, 0.4, 0.31], "limiting_hop_bows_by_Å": 0.2}}, "structure": {"cell": {"a": 7.263, "b": 9.904, "c": 7.325}, "sites": [["K", "4a", 0, 0.077, 0], ["K", "4a", 0, 0.395, 0.2266], ["S", "4a", 0, 0.2956, 0.6811], ["S", "8b", 0.2298, 0.341, 0.8424]], "relaxed_in": "r²SCAN+rVV10", "starting_structure": "a measured one from the Crystallography Open Database"}, "ground_state": {"method": "r²SCAN+rVV10", "program": "dft", "energy_above_hull_meV_per_atom": 0, "magnetic_order": "none"}, "notes_on_the_results": {"notes": ["As the potential relaxes it, without DFT, the vacancy is lowest at K1. It is 0.30 eV higher at K2.", "For the lowest vacancy and the other saddles, DFT's energy is that of a structure which the potential relaxed and DFT didn't, since DFT's forces on it were already small. The path also needs 1 other kind of hop, with a lower saddle, which this calculation left to the potential.", "On the potential's vacancy and saddle, r²SCAN+rVV10 found forces of 0.07 eV/Å (rms). Relaxing the saddle in r²SCAN+rVV10 moved atoms by up to 0.11 Å. That took 1 step for the saddle.", "Of 8 candidate hops, the potential has a finished band for 5. With no correction for the cell's size, it has the limiting hop's top at 0.69 eV. The lowest hops that this calculation left to the potential are one from K1 to K1, of 3.97 Å in the bc plane, with its top at 0.36 eV; one from K2 to K2, of 4.21 Å in the bc plane, at 0.92 eV. Those with no finished band include one from K1 to K2, of 5.60 Å along ⟨021⟩, whose roughly relaxed middle lies at 2.23 eV.", "The easiest path, which crosses the crystal along c, takes 0.31 eV, by a calculation that rests partly on structures which only the potential relaxed.", "To the potential this lattice is squeezed, with a mean pressure of 0.7 GPa, which can shift its own values.", "In the supercell the potential has 0.36 eV for the saddle that limits its own easiest path, and on the same structures, with no atom moved, a second potential, PET-OMat, has 0.34 eV.", "The remaining notes are on the crystal's structure and ground state.", "Learned potentials relaxed some other structures of this formula and put them higher, and DFT didn't calculate them, so one may still be lower."]}, "run_times": {"this_property": ["The learned potential PET-MAD, relaxations and nudged elastic bands for a vacancy's hops, then single points of the smaller cell in PET-OMat (79 atoms, at least 5 paths, minima and saddles relaxed again with 319 atoms): 2.7 min on 16 vCPUs (AMD EPYC).", "The learned potential PET-MAD, finite-difference Hessian to precondition DFT's steps, 4 runs (79 atoms): 50 to 68 s each on 4 vCPUs, summing to 4.1 min.", "r²SCAN+rVV10 single point, 5 runs (79 atoms, 1 k-point, charged cell): 11 to 14 s each on 16 vCPUs (AMD EPYC), summing to 62 s.", "Together these used 76 vCPU-minutes."]}}